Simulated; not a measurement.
{"series": "Core levels of the products of the adsorption of compounds of Ta on bare C54-TiSi₂(001)", "what_changes": "the ligands", "about": "These values are gathered from the members' own records, and the series may have further members that aren't given here. A pair of members is compared in the methods that have both. The methods disagree on it if two put it in opposite orders, each by more than any stated margin, and it's otherwise too close to tell if one is within that margin. Signs are counted likewise. A percentage is null where the mean size is within the margin. Agreement between methods doesn't show that they're right.", "quantities": [{"quantity": "Ta 4f7/2 binding energy from the Fermi level, in eV", "methods_and_checks": ["Plane-wave PAW DFT in VASP 6.6.1, as the difference of total energies with and without a core hole, corrected on a surface for the hole's periodic images. Each functional takes the same structure, which r²SCAN+rVV10 in our DFT code relaxed, mostly from a learned potential's proposal. Each element's binding energies are tied to one measured line, so the functionals' agreement on their size shows little, and it's their changes between members that test them. The runs have a frozen core, and on our test molecules r²SCAN's 2p shifts of Al, Si, P and S were on average 6 to 7% larger than all-electron PySCF's, by up to 0.6 eV, and some metals' were off by as large a share or more. A small shift whose initial- and final-state parts nearly cancel can be off by a larger one. A member with unlike atoms of an element gives the sort that its note names. Unless the quantity names an element, that atom can be of another element from one member to the next, as the one that binds comes first. Outside metals each face has its own zero, its vacuum level, so a change of binding energy between faces includes that of their potentials, and spectra wouldn't show it as it stands. Members can differ in their site and coverage, and their own records have the known errors."], "members": [{"member": "TaF5", "note": "4f7/2 of Ta in F4Ta, bonded to 4 F, and to 2 Si of the surface; its sort is unchecked against measurements", "r²SCAN": 24.54, "RPBE": 24.35, "PBEsol": 24.29}, {"member": "TaCl5", "note": "4f7/2 of Ta in Cl4Ta, bonded to 4 Cl, and to 2 Si and 2 Ti of the surface; its sort is unchecked against measurements", "r²SCAN": 23.58, "RPBE": 23.41, "PBEsol": 23.36}, {"member": "Ta(NMe2)5", "note": "4f7/2 of Ta in C8H24N4Ta, bonded to 4 N, and to 2 Si of the surface; its sort is unchecked against measurements", "r²SCAN": 23.66, "RPBE": 23.45, "PBEsol": 23.36}, {"member": "Ta(NtBu)(NEt2)3", "note": "4f7/2 of Ta in C12H29N3Ta, bonded to 3 N, and to 2 Si and Ti of the surface; its sort is unchecked against measurements", "r²SCAN": 23.35, "RPBE": 23.16, "PBEsol": 23.1}], "agreement": {"margin": 0.1, "all methods": {"on_each_member's_sign": {"agree": 4, "disagree": 0}, "on_each_pair's_order": {"agree": 5, "disagree": 0, "too_close_to_tell": 1}}, "RPBE against r²SCAN": {"on_each_member's_sign": {"agree": 4, "disagree": 0}, "on_each_pair's_order": {"agree": 5, "disagree": 0, "too_close_to_tell": 1}, "mean_difference": -0.19, "mean_absolute_difference_as_percent_of_the_mean_size": 0.8, "mean_absolute_difference_in_changes_between_members_as_percent_of_their_mean_size": 3.3}, "PBEsol against r²SCAN": {"on_each_member's_sign": {"agree": 4, "disagree": 0}, "on_each_pair's_order": {"agree": 5, "disagree": 0, "too_close_to_tell": 1}, "mean_difference": -0.255, "mean_absolute_difference_as_percent_of_the_mean_size": 1.1, "mean_absolute_difference_in_changes_between_members_as_percent_of_their_mean_size": 6.6}}}, {"quantity": "shift of the named atom's line from the free molecule's, in eV", "methods_and_checks": ["Plane-wave PAW DFT in VASP 6.6.1, as the difference of total energies with and without a core hole, corrected on a surface for the hole's periodic images. Each functional takes the same structure, which r²SCAN+rVV10 in our DFT code relaxed, mostly from a learned potential's proposal. Each element's binding energies are tied to one measured line, so the functionals' agreement on their size shows little, and it's their changes between members that test them. The runs have a frozen core, and on our test molecules r²SCAN's 2p shifts of Al, Si, P and S were on average 6 to 7% larger than all-electron PySCF's, by up to 0.6 eV, and some metals' were off by as large a share or more. A small shift whose initial- and final-state parts nearly cancel can be off by a larger one. A member with unlike atoms of an element gives the sort that its note names. Unless the quantity names an element, that atom can be of another element from one member to the next, as the one that binds comes first. Outside metals each face has its own zero, its vacuum level, so a change of binding energy between faces includes that of their potentials, and spectra wouldn't show it as it stands. Members can differ in their site and coverage, and their own records have the known errors."], "members": [{"member": "TaF5", "note": "4f7/2 of Ta in F4Ta, bonded to 4 F, and to 2 Si of the surface; counted from free TaF5's Ta bonded to 5 F; its sort is unchecked against measurements", "r²SCAN": -7.68, "RPBE": -7.32, "PBEsol": -7.2}, {"member": "TaCl5", "note": "4f7/2 of Ta in Cl4Ta, bonded to 4 Cl, and to 2 Si and 2 Ti of the surface; counted from free TaCl5's Ta bonded to 5 Cl; its sort is unchecked against measurements", "r²SCAN": -6.5, "RPBE": -6.23, "PBEsol": -6.05}, {"member": "Ta(NMe2)5", "note": "4f7/2 of Ta in C8H24N4Ta, bonded to 4 N, and to 2 Si of the surface; counted from free Ta(NMe2)5's Ta bonded to 5 N; its sort is unchecked against measurements", "r²SCAN": -1.95, "RPBE": -1.89, "PBEsol": -1.69}, {"member": "Ta(NtBu)(NEt2)3", "note": "4f7/2 of Ta in C12H29N3Ta, bonded to 3 N, and to 2 Si and Ti of the surface; counted from free Ta(NtBu)(NEt2)3's Ta bonded to 4 N; its sort is unchecked against measurements", "r²SCAN": -1.73, "RPBE": -1.65, "PBEsol": -1.51}], "agreement": {"margin": 0.1, "all methods": {"on_each_member's_sign": {"agree": 4, "disagree": 0}, "on_each_pair's_order": {"agree": 6, "disagree": 0}}, "RPBE against r²SCAN": {"on_each_member's_sign": {"agree": 4, "disagree": 0}, "on_each_pair's_order": {"agree": 6, "disagree": 0}, "mean_difference": 0.192, "mean_absolute_difference_as_percent_of_the_mean_size": 4.3, "mean_absolute_difference_in_changes_between_members_as_percent_of_their_mean_size": 4.9}, "PBEsol against r²SCAN": {"on_each_member's_sign": {"agree": 4, "disagree": 0}, "on_each_pair's_order": {"agree": 6, "disagree": 0}, "mean_difference": 0.352, "mean_absolute_difference_as_percent_of_the_mean_size": 7.9, "mean_absolute_difference_in_changes_between_members_as_percent_of_their_mean_size": 4.3}}}, {"quantity": "shift from the substrate's own line, of a surface atom that the species has changed, in eV", "methods_and_checks": ["Plane-wave PAW DFT in VASP 6.6.1, as the difference of total energies with and without a core hole, corrected on a surface for the hole's periodic images. Each functional takes the same structure, which r²SCAN+rVV10 in our DFT code relaxed, mostly from a learned potential's proposal. Each element's binding energies are tied to one measured line, so the functionals' agreement on their size shows little, and it's their changes between members that test them. The runs have a frozen core, and on our test molecules r²SCAN's 2p shifts of Al, Si, P and S were on average 6 to 7% larger than all-electron PySCF's, by up to 0.6 eV, and some metals' were off by as large a share or more. A small shift whose initial- and final-state parts nearly cancel can be off by a larger one. A member with unlike atoms of an element gives the sort that its note names. Unless the quantity names an element, that atom can be of another element from one member to the next, as the one that binds comes first. Outside metals each face has its own zero, its vacuum level, so a change of binding energy between faces includes that of their potentials, and spectra wouldn't show it as it stands. Members can differ in their site and coverage, and their own records have the known errors."], "members": [{"member": "TaF5", "note": "2p3/2 of surface Ti bonded to 8 Si, and to F of the species; its sort is unchecked against measurements", "r²SCAN": 0.82, "RPBE": 0.75, "PBEsol": 0.76}, {"member": "TaCl5", "note": "2p3/2 of surface Ti bonded to 8 Si, and to Cl of the species; its sort is unchecked against measurements", "r²SCAN": 0.61, "RPBE": 0.55, "PBEsol": 0.55}, {"member": "Ta(NMe2)5", "note": "2p3/2 of surface Ti bonded to 8 Si, and to N of the species; its sort is unchecked against measurements", "r²SCAN": 0.9, "RPBE": 0.83, "PBEsol": 0.81}, {"member": "Ta(NtBu)(NEt2)3", "note": "2p3/2 of surface Ti bonded to 7 Si, and to N and Ta of the species; its sort is unchecked against measurements", "r²SCAN": 0.56, "RPBE": 0.51, "PBEsol": 0.52}], "agreement": {"margin": 0.1, "all methods": {"on_each_member's_sign": {"agree": 4, "disagree": 0}, "on_each_pair's_order": {"agree": 4, "disagree": 0, "too_close_to_tell": 2}}, "RPBE against r²SCAN": {"on_each_member's_sign": {"agree": 4, "disagree": 0}, "on_each_pair's_order": {"agree": 4, "disagree": 0, "too_close_to_tell": 2}, "mean_difference": -0.0625, "mean_absolute_difference_as_percent_of_the_mean_size": 8.7, "mean_absolute_difference_in_changes_between_members_as_percent_of_their_mean_size": 5.7}, "PBEsol against r²SCAN": {"on_each_member's_sign": {"agree": 4, "disagree": 0}, "on_each_pair's_order": {"agree": 4, "disagree": 0, "too_close_to_tell": 2}, "mean_difference": -0.0625, "mean_absolute_difference_as_percent_of_the_mean_size": 8.7, "mean_absolute_difference_in_changes_between_members_as_percent_of_their_mean_size": 12.2}}}, {"quantity": "N 1s binding energy from the Fermi level, in eV", "methods_and_checks": ["Plane-wave PAW DFT in VASP 6.6.1, as the difference of total energies with and without a core hole, corrected on a surface for the hole's periodic images. Each functional takes the same structure, which r²SCAN+rVV10 in our DFT code relaxed, mostly from a learned potential's proposal. Each element's binding energies are tied to one measured line, so the functionals' agreement on their size shows little, and it's their changes between members that test them. The runs have a frozen core, and on our test molecules r²SCAN's 2p shifts of Al, Si, P and S were on average 6 to 7% larger than all-electron PySCF's, by up to 0.6 eV, and some metals' were off by as large a share or more. A small shift whose initial- and final-state parts nearly cancel can be off by a larger one. A member with unlike atoms of an element gives the sort that its note names. Unless the quantity names an element, that atom can be of another element from one member to the next, as the one that binds comes first. Outside metals each face has its own zero, its vacuum level, so a change of binding energy between faces includes that of their potentials, and spectra wouldn't show it as it stands. Members can differ in their site and coverage, and their own records have the known errors."], "members": [{"member": "Ta(NMe2)5", "note": "1s of N in C2H6N, bonded to 2 C, and to Ti of the surface; its sort is unchecked against measurements", "r²SCAN": 397.64, "RPBE": 397.65, "PBEsol": 397.84}, {"member": "Ta(NtBu)(NEt2)3", "note": "1s of N in C4H10N, bonded to 2 C, and to Si and Ti of the surface; its sort is unchecked against measurements", "r²SCAN": 398.62, "RPBE": 398.61, "PBEsol": 398.77}], "agreement": {"margin": 0.1, "all methods": {"on_each_member's_sign": {"agree": 2, "disagree": 0}, "on_each_pair's_order": {"agree": 1, "disagree": 0}}, "RPBE against r²SCAN": {"on_each_member's_sign": {"agree": 2, "disagree": 0}, "on_each_pair's_order": {"agree": 1, "disagree": 0}, "mean_difference": 0.0, "mean_absolute_difference_as_percent_of_the_mean_size": 0.0, "mean_absolute_difference_in_changes_between_members_as_percent_of_their_mean_size": 2.0}, "PBEsol against r²SCAN": {"on_each_member's_sign": {"agree": 2, "disagree": 0}, "on_each_pair's_order": {"agree": 1, "disagree": 0}, "mean_difference": 0.175, "mean_absolute_difference_as_percent_of_the_mean_size": 0.0, "mean_absolute_difference_in_changes_between_members_as_percent_of_their_mean_size": 5.1}}}, {"quantity": "C 1s binding energy from the Fermi level, in eV", "methods_and_checks": ["Plane-wave PAW DFT in VASP 6.6.1, as the difference of total energies with and without a core hole, corrected on a surface for the hole's periodic images. Each functional takes the same structure, which r²SCAN+rVV10 in our DFT code relaxed, mostly from a learned potential's proposal. Each element's binding energies are tied to one measured line, so the functionals' agreement on their size shows little, and it's their changes between members that test them. The runs have a frozen core, and on our test molecules r²SCAN's 2p shifts of Al, Si, P and S were on average 6 to 7% larger than all-electron PySCF's, by up to 0.6 eV, and some metals' were off by as large a share or more. A small shift whose initial- and final-state parts nearly cancel can be off by a larger one. A member with unlike atoms of an element gives the sort that its note names. Unless the quantity names an element, that atom can be of another element from one member to the next, as the one that binds comes first. Outside metals each face has its own zero, its vacuum level, so a change of binding energy between faces includes that of their potentials, and spectra wouldn't show it as it stands. Members can differ in their site and coverage, and their own records have the known errors."], "members": [{"member": "Ta(NMe2)5", "note": "1s of C in C8H24N4Ta, bonded to 3 H and N, and to Ti of the surface; its sort is unchecked against measurements", "r²SCAN": 285.96, "RPBE": 285.88, "PBEsol": 285.88}, {"member": "Ta(NtBu)(NEt2)3", "note": "1s of C in C4H10N, bonded to 3 H and C, and to Ti of the surface; its sort is unchecked against measurements", "r²SCAN": 285.3, "RPBE": 285.26, "PBEsol": 285.25}], "agreement": {"margin": 0.1, "all methods": {"on_each_member's_sign": {"agree": 2, "disagree": 0}, "on_each_pair's_order": {"agree": 1, "disagree": 0}}, "RPBE against r²SCAN": {"on_each_member's_sign": {"agree": 2, "disagree": 0}, "on_each_pair's_order": {"agree": 1, "disagree": 0}, "mean_difference": -0.06, "mean_absolute_difference_as_percent_of_the_mean_size": 0.0, "mean_absolute_difference_in_changes_between_members_as_percent_of_their_mean_size": 6.1}, "PBEsol against r²SCAN": {"on_each_member's_sign": {"agree": 2, "disagree": 0}, "on_each_pair's_order": {"agree": 1, "disagree": 0}, "mean_difference": -0.065, "mean_absolute_difference_as_percent_of_the_mean_size": 0.0, "mean_absolute_difference_in_changes_between_members_as_percent_of_their_mean_size": 4.5}}}]}